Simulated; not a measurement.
{"formula": "CaBi2Ta2O9", "space_group": "Cmc2_1", "property": "point defect", "of": {"defect": "Sn on Bi's site"}, "method": {"name": "DD-RSH-CAM supercell at one k-point, with the atoms held where r²SCAN left them after a search in PBEsol, and corrected for its size", "program": "VASP 6.6.1, with our DFT code for the band gap and the permittivities, and pydefect 0.10.1 for the correction", "known_error": "Seventeen donors' levels were 0.19 eV from measured ones on average, but the six deeper than 0.1 eV were 0.4 off and the worst 1.7."}, "notes": ["Charges from +1 to −1 were calculated, in a supercell of 112 atoms whose images lie 11.0 Å apart. There, at one mean-value k-point, away from Γ, VASP relaxed eight defect structures with PBEsol, and then, with r²SCAN, the best at each charge that the defect held. A relaxation stops, often at its first step in the second functional, once it is predicted to gain under 4 meV more in the first or 8 meV in the second, and that gain is counted. One that runs out of steps may have up to 50 meV left. The size correction (after Kumagai and Oba) uses a static permittivity of 55 to 68 by axis.", "Only the nearest neighbours are listed, so longer bonds may be left out.", "The remaining notes are on the crystal's structure and ground state.", "With spin–orbit coupling a gap in r²SCAN is usually too narrow, so it needn't be nearer the real one than the gap without."], "caution": "The crystal's structure or ground state is in some doubt; see the notes after the results.", "values": {"host_band_gap_eV": 5.0, "stable_charges": [1, -1], "transition_levels": [{"charges": "+1/-1", "above_valence_band_eV": 2.96, "below_conduction_band_eV": 2.04}]}, "structure": {"cell": {"a": 25.101, "b": 5.435, "c": 5.491}, "sites": [["Ca", "4a", 0, 0.2447, 0], ["Bi", "8b", 0.1989, 0.2213, 0.0418], ["Ta", "8b", 0.0815, 0.2525, 0.4659], ["O", "4a", 0, 0.3274, 0.4297], ["O", "8b", 0.0615, 0.0371, 0.7342], ["O", "8b", 0.0858, 0.4483, 0.1515], ["O", "8b", 0.1543, 0.1722, 0.4522], ["O", "8b", 0.251, 0.484, 0.2635]], "relaxed_in": "r²SCAN", "starting_structure": "a measured one from the Crystallography Open Database"}, "ground_state": {"method": "r²SCAN", "program": "our DFT code", "energy_above_hull_meV_per_atom": 0, "magnetic_order": "none"}, "notes_on_the_results": {"notes": ["VASP then ran DD-RSH-CAM on three of the defect's structures and on the perfect cell, with the atoms held. Those are the states that were stable in r²SCAN or might become so, and the hybrid hasn't tested any other charge. The valence-band top is the perfect cell's highest level, moved by r²SCAN's step from its k-point to the true top, and the gap of 5.0 eV is DD-RSH-CAM's by our DFT code. These values leave out spin–orbit coupling, which narrows the ground state's gap by 0.15 eV. DD-RSH-CAM's share of exact exchange falls from 100% at short range to 19% at long range, which is the inverse of the crystal's electronic permittivity, and is half way between at 0.3 Å. Where a band edge is made of d levels whose shell isn't full, DD-RSH-CAM's gap can be far too wide: by 1 to 3 eV in the monoxides from MnO to NiO (Liu et al., 2020, J. Phys.: Condens. Matter 32, 015502). In our tests it is 0.7 eV too wide in TiO₂, whose shell is empty, and in LiCoO₂, whose cobalt has no moment, it is 6.5 eV where HSE06 gives 4.2.", "As the Fermi level rises through the gap, the defect's charge goes from +1 to −1. (+1/−1) lies 2.96 eV above the valence-band top and 2.04 eV below the conduction-band bottom. It takes more than one electron at once (negative U), and there the charge 0 lies 0.18 eV higher.", "Counting from the valence-band top, the study from r²SCAN's energies, in HSE06's gap of 4.3 eV, has (+1/−1) at 2.47 eV. That puts (+1/−1) 1.78 eV below HSE06's conduction-band bottom.", "At a charge of −1, it has 5 O at 2.22 to 2.67 Å, where Bi had 6 O at 2.17 to 2.57 Å (of which 1 O is now 2.81 Å away). At a charge of +1, it has 6 O at 2.04 to 2.26 Å, where Bi had 6 O at 2.17 to 2.57 Å, and lies 0.3 Å off the site.", "The remaining notes are on the crystal's structure and ground state.", "Learned potentials relaxed some other structures of this formula and put them higher, and DFT didn't calculate them, so one may still be lower.", "Without spin–orbit coupling, a wide gap in r²SCAN of an oxide of Bi is typically within about 10% of the measured edge of absorption."]}, "run_times": {"this_property": ["Our DFT code, r²SCAN DFPT permittivity and Born charges with their ground state (28 atoms, 36 k-points, further k-points of its own for the field's response): 3.2 min on 4 vCPUs (Intel Xeon Platinum 8488C).", "Our DFT code, RPA@r²SCAN dielectric matrix at one q-point with its ground state (28 atoms, 4 k-points, 1,562 empty bands, 150 eV screening cutoff): 82 s on 16 vCPUs (AMD EPYC).", "Our DFT code, DD-RSH-CAM single point (28 atoms, 20 k-points): 2.2 min on 16 vCPUs (AMD EPYC).", "Our DFT code, DD-RSH-CAM's screened stand-in single point with band energies (28 atoms, 20 k-points, bands at 2 k-points): 2.9 min on 16 vCPUs (AMD EPYC).", "Our DFT code, r²SCAN single point (28 atoms, 36 k-points): 22 s on 4 vCPUs (AMD EPYC).", "Our DFT code, HSE06 single point with band energies (28 atoms, 20 k-points, bands at 2 k-points): 2.3 min on 16 vCPUs (AMD EPYC).", "Our DFT code, r²SCAN single point with band energies (28 atoms, 72 k-points, bands at 4 k-points): 21 s on 16 vCPUs (AMD EPYC).", "Our DFT code, r²SCAN DFPT Γ-point phonons, permittivity and Born charges with their ground state (28 atoms, 36 k-points, further k-points of its own for the field's response): 5.5 min on 4 vCPUs (Intel Xeon 6975P-C).", "Our DFT code, r²SCAN DFPT Γ-point phonons with their ground state (28 atoms, 100 k-points): 2.7 min on 16 vCPUs (AMD EPYC).", "pydefect, finite-size charge corrections, 9 runs: 2 to 3 s each on 4 vCPUs (AMD EPYC), summing to 21 s.", "Its runs, timed or not, include those on the perfect crystal, and the semilocal search for the defect's structures."]}}